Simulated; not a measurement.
{"property": "the formation energy and dipole of a step, from a vicinal face", "crystal": "NiAl, in the B2 structure", "terrace": "(110)", "step": "the step along [1-11]", "vicinal_face": "(3 2 -1)", "PBEsol_sizes_ang": {"terraces' width": 5.84, "step's period": 4.96, "step's height": 2.02}, "series": ["The step along [1-11] on NiAl(110), by the terraces' width", "The step along [1-11] between (110) terraces, on the (3 2 -1) faces of B2 crystals, by the crystal"], "method": "Plane-wave PAW DFT in VASP 6.6.1, in r²SCAN+rVV10, PBEsol, RPBE and LDA, with the datasets Al and Ni (made for PBE), a cutoff of 400 eV and 0.3 eV of first-order Methfessel–Paxton smearing, from which the energies are extrapolated to none. In rVV10, b is 11.95. PBEsol relaxed the atoms, keeping their symmetry, until no force passed 0.008 eV/Å, with rough real-space projectors and 24 k-points in the whole zone. Each method's energy is a single point on that structure, stretched to the method's own bulk lattice, on 124 k-points in PBEsol and as dense a mesh in the others. Each slab's energy includes a small correction for the truncation of its Ewald sum. The runs have no spin. There is no spin–orbit, zero-point or thermal term. No reconstruction was tried, though some real faces and edges have one.", "definitions": "A vicinal face is a regular staircase of terraces and steps, each one layer high. The step's energy is the face's energy less that of its terraces, for each period or length of step, so it includes the steps' interaction at this spacing. The terraces' part is read from a straight line through the energies of relaxed flat slabs of 4 to 13 layers, whose single points have 924 k-points, at as many Ni atoms for the area projected on the terrace. That fit, and the mean that gives the terrace's work function, weight the thicker slabs more. No edge with partly filled rows or swapped atoms was tried. The dipole is the fall in the work function from the flat terrace's, times the face's area for each period of step and the vacuum's permittivity, and is positive with its positive end outward. Each slab was cut from the bulk crystal with a centre of inversion, so that its two faces are alike, and no atom is held. Lengths are in Å, and atoms are listed from the outermost in. Neighbours are those within 2.98 Å as cut. An atom's move and the mean change in its distances to them are from the slab as cut. Its d centre is the mean energy of its filled d states, relative to the Fermi level.", "known_errors": "This method missed our check against 13 measured step energies, some of which are free energies at high temperature. r²SCAN+rVV10's median error was 17% (PBEsol 11%, LDA 14%, RPBE 41%), within our mark of 20%, but only 61% of clearly different pairs came in the right order, where we asked for 80%. Its eight values on Cu, Ag, Pt and Pb were all within 20%, and two on TiN(100) within 31%. On Nb(110) it was five times the measured value, whose surface probably held oxygen. Its dipoles were 28% under the measured one on Cu(111), and 76% under on Pt(111). In PBEsol tests, steps' energies on Cu(111), Cu(100), Ru(0001), Mo(110) and Ir(111) stayed within ±1.5% in slabs 16 to 24 Å thick. Al's were up to 17% higher at 18 Å than at 24 Å with a denser k-mesh and wider smearing, and their dipoles were up to 3.5 times as large, or of the other sign. From 24 to 36 Å, four of Al's then stayed within ±3%, though their dipoles still moved by 10 to 28%. One on Ir(110) varied by ±9% from 18 to 30 Å, one on Pb(100) by ±10% from 18 to 24 Å, and one on Pb(111) by ±13% from 18 to 36 Å. On wide terraces of Cu and Ag, a k-mesh 1.7 times as dense each way moved them by 1 to 3%. Relaxing in each method moved those on Cu, Ru, Mo and TiN(100) by at most 0.5%. None of 13 steps found a lower structure when shaken in a cell twice as long.", "step_energy_meV_per_period": {"r²SCAN+rVV10": 780, "PBEsol": 729, "RPBE": 617, "LDA": 744}, "step_energy_meV_per_ang": {"r²SCAN+rVV10": 157.6, "PBEsol": 146.9, "RPBE": 122.3, "LDA": 151.3}, "agreement": "The methods agree on its sign, and their range is 23% of their mean.", "changes_in_PBEsol's_energy_per_period_in_numerical_checks": {"a slab about 13 Å thick in place of 18": "-2 meV (0%)", "a k-mesh about 1.25 times as coarse each way": "-2 meV (0%)", "the two flat slabs of the nearest thicknesses in place of the line through all": "-2 meV (0%)"}, "trial_with_spin": "In r²SCAN+rVV10, on the relaxation's k-mesh and begun with 1 μB on each transition-metal atom, the thinner slab kept no moment over 0.05 μB.", "vicinal_face's_surface_energy_J_per_m2": {"r²SCAN+rVV10": 2.312, "PBEsol": 2.094, "RPBE": 1.672, "LDA": 2.18}, "vicinal_face's_work_function_eV": {"r²SCAN+rVV10": 4.68, "PBEsol": 4.62, "RPBE": 4.44, "LDA": 4.78}, "step_dipole_debye_per_period": {"r²SCAN+rVV10": 0.186, "PBEsol": 0.174, "RPBE": 0.159, "LDA": 0.167}, "change_in_PBEsol's_dipole_on_the_thinner_slab": "-0.020 debye (12%)", "in_PBEsol": {"missing_neighbours_per_period_beyond_the_terraces'": 4.0, "fall_in_the_step's_energy_by_relaxation_meV_per_period": 120, "slab": {"face": "(3 2 -1)", "atoms": {"Ni": 22, "Al": 22}, "thickness_in_the_terrace's_layers": 8.8, "cell_ang": [[4.959, 0.0, 0.0], [-1.653, 6.185, 0.0], [0.0, 0.0, 28.1]], "upper_face's_atoms_that_lack_neighbours": ["Al at 0.02 4.61 22.03; 8 neighbours; moved by +0.02 -0.03 -0.05; bonds -0.7%", "Ni at 2.55 4.54 21.86; 8 neighbours; moved by +0.07 -0.10 -0.22; bonds -3.6%; d centre -1.80 eV", "Al at 1.64 2.39 21.41; 10 neighbours; moved by -0.02 -0.04 +0.09; bonds +0.5%", "Ni at 4.12 2.48 21.20; 10 neighbours; moved by -0.01 +0.05 -0.12; bonds -2.2%; d centre -1.98 eV", "Al at 3.31 0.24 20.70; 12 neighbours; moved by +0.00 +0.02 +0.14; bonds +0.7%", "Ni at 0.80 0.24 20.58; 12 neighbours; moved by -0.03 +0.02 +0.03; bonds -0.1%; d centre -2.16 eV"]}}, "terrace's_surface_energy_J_per_m2": {"r²SCAN+rVV10": 2.014, "PBEsol": 1.813, "RPBE": 1.44, "LDA": 1.889}, "terrace's_work_function_eV": {"r²SCAN+rVV10": 4.91, "PBEsol": 4.83, "RPBE": 4.63, "LDA": 4.99}, "bulk_lattices_ang": {"r²SCAN+rVV10": {"a": 2.857}, "PBEsol": {"a": 2.863}, "RPBE": {"a": 2.916}, "LDA": {"a": 2.837}}, "run_times": ["r²SCAN+rVV10 fit of a bulk lattice, in VASP (2 atoms): 167 s on 16 vCPUs (AMD EPYC).", "PBEsol fit of a bulk lattice, in VASP (2 atoms): 41 s on 16 vCPUs (AMD EPYC).", "RPBE fit of a bulk lattice, in VASP (2 atoms): 41 s on 16 vCPUs (AMD EPYC).", "LDA fit of a bulk lattice, in VASP (2 atoms): 44 s on 16 vCPUs (AMD EPYC).", "PBEsol relaxation of a slab, in VASP, 2 runs (32 to 44 atoms): 269 to 396 s each on 32 vCPUs (AMD EPYC, Intel Xeon).", "r²SCAN+rVV10 single point of a slab, in VASP, 2 runs (32 to 44 atoms): 395 to 2,570 s each on 32 vCPUs (AMD EPYC, Intel Xeon).", "PBEsol relaxation of a slab, in VASP, 10 runs (8 to 26 atoms): 165 to 1,260 s each on 16 vCPUs (AMD EPYC, Intel Xeon).", "r²SCAN+rVV10 single point of a slab, in VASP, 11 runs (8 to 26 atoms): 833 to 7,046 s each on 16 vCPUs (AMD EPYC, Intel Xeon).", "PBEsol single point of a slab, in VASP, 3 runs (32 to 44 atoms): 630 to 1,133 s each on 32 vCPUs (AMD EPYC).", "PBEsol single point of a slab, in VASP, 10 runs (8 to 26 atoms): 164 to 2,080 s each on 16 vCPUs (AMD EPYC).", "RPBE single point of a slab, in VASP (44 atoms): 2,084 s on 32 vCPUs (AMD EPYC).", "RPBE single point of a slab, in VASP, 10 runs (8 to 26 atoms): 208 to 2,611 s each on 16 vCPUs (AMD EPYC).", "LDA single point of a slab, in VASP (44 atoms): 1,216 s on 32 vCPUs (AMD EPYC).", "LDA single point of a slab, in VASP, 10 runs (8 to 26 atoms): 182 to 2,411 s each on 16 vCPUs (AMD EPYC, Intel Xeon)."]}